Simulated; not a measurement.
{"formula": "Cu2HfTeSeS", "space_group": "C2/m", "property": "lattice thermal conductivity", "of": {"temperature_K": 600}, "method": {"name": "the phonons' Boltzmann equation with three-phonon, four-phonon and isotope scattering, and wave-like tunnelling between branches, on forces from r²SCAN", "program": "The DFT code, phono3py 4.13 and FourPhonon 1.3, with our own scripts for the force constants", "known_error": "In our tests near 300 K, some in PBEsol, crystals that were too anharmonic for this method or had imaginary modes came out at 0.3 to 4 times the measured value."}, "notes": ["Se and S are ordered here on sites with like surroundings, over which a real sample may mix them at random. The conductivity is the ordered model's. Scattering by disorder is left out, so the disordered alloy's may be several times lower, above all where it mixes unlike masses.", "An element's sites are numbered in the order in which the structure lists them.", "Wavevectors q are in the reciprocal axes of the conventional cell.", "The values leave out spin–orbit coupling.", "The remaining notes are on the crystal's structure and ground state.", "r²SCAN puts Cu's and Ag's filled d levels too high, so such a compound's gap is typically 0.6 to 1.1 eV too narrow, and can close."], "caution": "Some of these results are doubtful; see the notes after them.", "structure": {"cell": {"a": 19.319, "b": 3.925, "c": 7.222, "beta": 99.31}, "sites": [["Cu", "4i", 0.0424, 0, 0.163], ["Cu", "4i", 0.2896, 0, 0.5751], ["Hf", "4i", 0.3616, 0, 0.9511], ["Te", "4i", 0.2512, 0, 0.2176], ["Se", "4i", 0.4174, 0, 0.6542], ["S", "4i", 0.0811, 0, 0.8711]], "relaxed_in": "r²SCAN", "starting_structure": "a calculated one from the Open Quantum Materials Database"}, "values": {"conductivity_W_per_m_K": null}, "ground_state": {"method": "r²SCAN", "program": "dft", "energy_above_hull_meV_per_atom": 60, "magnetic_order": "none"}, "notes_on_the_results": {"notes": ["The conductivity isn't settled, since in displacements as large as thermal motion's at 600 K the cubic forces are 30.0% of the harmonic ones, and we trust force constants of the lattice at rest only up to 30%. The fitted force constants give no imaginary phonon.", "Its phonons' widths are on average 9.0% of their frequencies, where we trust this perturbation theory only up to 8%. Without four-phonon scattering, whose calculated rates are unsure once they are so high, the mean width would be 6.0%. The solution itself came to 1.33 W/(m K), as a mean over directions. That and the figures below may be far off, and count as no values. In our tests, crystals that were too anharmonic mostly came out at 0.4 to 0.9 times their measured conductivities, but CuI at 4 times. The force constants were fitted to the forces in 118 randomly displaced supercells, with Born charges found by perturbation theory with r²SCAN.", "By direction, the solution came to 1.10 W/(m K) along a, 2.13 along b and 0.69 along c, and its principal values are 0.62, 1.24 and 2.13. The lowest lies 20° from c.", "The heat capacity is 1.81 MJ/(m³ K). In displacements as large as classical thermal motion's, the cubic forces are 30% of the harmonic ones. The strongest bonds set that figure, which says little of a loosely held atom. Over all the modes, most of which carry little heat, the phonons' widths are on average 9.0% of their frequencies, and would be 6.0% without four-phonon scattering. Four-phonon collisions make 15% of the scattering of those that carry the heat.", "Half of the heat is carried by phonons below 30 cm⁻¹, and nine tenths below 69, in a spectrum that reaches 314 and whose widest gap runs from 201 to 233. Half is carried by free paths of over 27 nm, in modes that hold 0.53% of the heat capacity. Half is carried by phonons that are faster than 1.8 km/s, and half by those that live longer than 13 ps. These medians follow whichever modes still carry the heat, so more scattering can raise them. Those figures are of the mean over directions. In the worst one, half of the heat is carried by modes that hold 0.22% of the heat capacity, and the carriers' velocities have a median component that way of 1.0 km/s, and their lifetimes a median of 18 ps. In the best, those are 0.56%, 1.5 km/s and 9.6 ps.", "By frequency, in steps of 10 cm⁻¹ from zero, the shares of the heat are 5, 16, 33, 15, 12, 7, 3, 2, 2 and 2%, with 4% above 100. By branch, counted from the lowest at each wavevector, the first 6 carry 22, 29, 32, 5, 2 and 2%, and the other 30 together 8%.", "These are the 8 modes with the largest shares of the heat on this mesh of 810 wavevectors, each with its number of equivalent wavevectors, its frequency, speed and lifetime, and their joint share: branch 3 at q = (0, 1/15, 0), ×2, 23 cm⁻¹, 4.0 km/s, 53 ps, 5.0%; branch 3 at q = (1/3, 0, 0), ×2, 23 cm⁻¹, 3.9 km/s, 40 ps, 3.8%; branch 3 at q = (1/3, 1/15, 0), ×4, 30 cm⁻¹, 3.5 km/s, 26 ps, 3.2%; branch 2 at q = (1/3, 1/15, 0), ×4, 18 cm⁻¹, 2.2 km/s, 57 ps, 2.8%; branch 3 at q = (0, 1/15, 1/9), ×4, 27 cm⁻¹, 3.6 km/s, 20 ps, 2.6%; branch 3 at q = (1/3, 1/15, −1/9), ×4, 29 cm⁻¹, 3.3 km/s, 23 ps, 2.4%; branch 3 at q = (0, 0, 1/9), ×2, 16 cm⁻¹, 3.1 km/s, 38 ps, 2.0%; branch 2 at q = (1/3, 0, 0), ×2, 10 cm⁻¹, 1.6 km/s, 90 ps, 1.5%. The modes nearest Γ also stand for the longer waves that the mesh misses, so their shares, and those of the lowest frequencies, depend on the mesh.", "It would be 18% higher without four-phonon scattering, the same with one isotope of each element, and 1% lower by relaxation times, which treat every collision as resisting the flow. Tunnelling between modes gives 11% of it, or 0.14 W/(m K), which is left out of the shares of the heat above. Our own correction for the longest sound waves, which phono3py's mesh samples poorly, gives 13% of the conductivity. In grains of 100 nm, whose walls scatter every phonon, it is 0.98 W/(m K), or 74% as much. That includes 0.14 W/(m K) of tunnelling, which was calculated again with the walls' scattering added to the modes' widths. Of the heat in those grains, tunnelling aside, half is carried below 34 cm⁻¹ and nine tenths below 82, and the lowest three branches carry 76%. With tunnelling, the conductivity within such a grain is 0.75 W/(m K) along a, 1.60 along b and 0.53 along c. Tunnelling isn't calculated again for the mean values without four-phonon scattering and with one isotope of each element, but is held at 0.14 W/(m K).", "By the fitted force constants, the lowest optical mode at Γ is 43 cm⁻¹, moving the atoms mostly along b, with 42% of its kinetic energy on Hf, 25% on Cu (24% on Cu1) and 24% on Se; and the lowest mode of the waves that double the cell, at the zone-boundary point q = (1, 0, 0), is 22 cm⁻¹, moving the atoms mostly along c, with 32% of its kinetic energy on Te, 31% on Hf, 23% on Cu (19% on Cu2) and 12% on Se. Under 40 cm⁻¹ the fit can be off by tens of cm⁻¹, and can hide a weak instability. A mode can be low because its atoms are heavy, so these shares needn't show which atom is held most loosely.", "At 600 K its phonons are strongly damped. Heat then also shifts their frequencies, which is left out, and can change the value by a third or more.", "A separate calculation of its harmonic spectrum, by frozen waves, found no imaginary mode at its own wavevectors."]}, "run_times": {"this_property": ["Drawing of randomly displaced supercells: 2 s on 4 vCPUs (AMD EPYC).", "r²SCAN single point, 104 runs: from 8 s (36 atoms, 10 k-points) to 1.7 min (60 atoms, 10 k-points) on 16 vCPUs, summing to 41 min.", "r²SCAN single point, 18 runs: from 24 s to 40 s (both of those: 36 atoms, 2×2×2 k-mesh) on 4 vCPUs, summing to 11 min.", "r²SCAN DFPT permittivity and Born charges with their ground state (12 atoms, 150 k-points, further k-points of its own for the field's response): 88 s on 16 vCPUs (AMD EPYC).", "phono3py and FourPhonon, phonon Boltzmann transport with three-phonon scattering and randomly sampled four-phonon processes, after a fit of force constants to given forces (12 atoms, 810 three-phonon q-points): 6.2 min on 16 vCPUs (Intel Xeon).", "Together these used 14 vCPU-hours."]}}